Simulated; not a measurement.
{"material": "amorphous SiO₂/largely crystalline HfO₂ with an oxide layer of 75% Dy and 25% Al", "family": "dipole layers between amorphous silica and largely crystalline hafnia", "design": {"dopant": "Dy", "codopant": "Al", "share": 25}, "added_cations_1e14_per_cm2": {"Al": 1.81, "Dy": 5.44}, "method": "Learned potentials made this structure. NEP89 quenched the two films, and PET-MAD relaxed them, and then, with every mass set to 25 u, melted the middle of the stack at 5000 K, held it at 3200 K for 4.5 ps, cooled it to 1400 K in 9 ps and then to 100 K, and relaxed it. r²SCAN in our DFT code at 500 eV (PAW, Γ point, dipole correction) then relaxed it for up to 12 steps, towards 0.12 eV/Å. Atoms tagged 0 stayed where the potentials put them, and those tagged 2 moved as one body. The undoped stacks' and crystalline oxides' values were calculated beforehand in our DFT code, with the same PAW files. A threshold shift is the vacuum step of a blank, which is the same stack with a layer of HfO₂, less this stack's. The learned potential is poor for open 4f shells, so it melted Y in place of Dy, and only the DFT relaxation tells the two apart. There Dy is trivalent, with its 4f electrons held in the core, so their levels are left out of the gap.", "check_against_measurements": "This method missed its check: for six elements, differences between mean shifts were 0.32 V off, where 0.25 was allowed and predicting no change gives 0.44. That supports a large change's direction, and not its size. The other quantities are unchecked. Measured with Al alone, in other stacks: +40 mV for each 10¹⁴/cm² (Suarez-Segovia et al., IEEE Electron Device Letters), and +0.12 V for 0.56 nm of its oxide (Zheng et al., IEEE Transactions on Electron Devices, 2022). Measured with Dy alone, in other stacks: about −0.25 V from a 1 nm cap, of which an unknown share reached the interface (Van Elshocht et al., Journal of Vacuum Science and Technology B 27, 209, 2009).", "limits": "There is no silicon channel, gate metal or fixed charge, and the layer was put at the interface by hand. The potentials have no explicit long-range electrostatics. PET-MAD's energies favour large dipoles more than r²SCAN's do, so it probably exaggerates differences between layers. The slab's free faces can set its gap. The melt's height is fixed by an assumed volume for each oxide, which the added thickness mostly repeats.", "note": "This is one small glass. Its step scatters from glass to glass by 0.6 to 1.2 V, depending on the layer, so only the mean of many is a prediction. A state's shares are as our DFT code divides it among the atoms, and another division would give other shares.", "caution": "Some of these results are doubtful; see the notes after them.", "zero_of_the_shifts": "The blank only adds HfO₂ to HfO₂, which should shift nothing, yet its vacuum step lies 0.26 ± 0.05 V from that of the stack with no layer, for an unknown cause. So the zero of these shifts is unsure by about that much, and those from the blank were mostly more negative than the measured ones.", "threshold_shift_of_all_cells_V": {"mean": -0.287, "standard_error": 0.082, "cells": 128, "mean_from_the_stack_with_no_layer": -0.023}, "r2SCAN": {"vacuum_step_hafnia_less_silica_eV": -0.438, "slab_gap_eV": 4.236, "highest_filled_state_shares": {"O": 0.96, "Si": 0.0, "Hf": 0.04, "Dy": 0.0, "Al": 0.0}, "lowest_empty_state_shares": {"O": 0.48, "Si": 0.0, "Hf": 0.39, "Dy": 0.13, "Al": 0.0}, "threshold_shift_V": -1.155, "largest_force_left_eV_per_angstrom": 0.095, "dopants": {"Al": {"effective_coordination_number": 4.45, "oxygen_bond_angstrom": 1.808, "share_of_its_oxygens_on_Si": 0.12, "share_of_its_oxygens_on_Hf": 0.62}, "Dy": {"effective_coordination_number": 5.05, "oxygen_bond_angstrom": 2.277, "share_of_its_oxygens_on_Si": 0.3, "share_of_its_oxygens_on_Hf": 0.7}}, "Si_O_Si_bridges": 45, "oxygens_on_one_Si": 6, "O_O_bonds": 0}, "structure_from_the_learned_potentials": {"cell_angstrom": [10.5, 10.5, 29.0], "elements": "O O O Si O O Si O O Si Si Si O O Si Si O Si O Si O Si Si Si O O Si O Si O O O Si Si O O Si O O Si O O Si O O O O O O O O O O Si O Si Si O O Si O O O O O O O O Si O O O O O O O Hf Hf Hf Hf Hf Hf O Hf O Hf O O O O Hf O Hf O O O Hf O O Hf O O O O O O Hf Hf O O O O Hf Hf O O O O O O O O O O Hf O O O O O Hf Hf Hf Hf O Hf O Hf O O O O O Hf O O Dy Dy O Dy O Dy Dy O O O O O O Al Dy O Al O", "tags": "10010000100000111011110111110010001010000100001011110011000110000111010121122221211111121222112222112211111121212121211121222121221122221212122111111111111111111111", "positions_angstrom": [[1.248, 9.933, 12.631], [1.394, 6.51, 7.466], [8.62, 4.161, 5.209], [1.074, 6.969, 11.019], [8.257, 10.079, 8.748], [5.277, 7.773, 5.68], [3.845, 8.242, 6.248], [9.301, 0.424, 6.647], [5.1, 8.337, 10.207], [4.896, 7.31, 8.959], [1.675, 0.043, 8.834], [8.517, 4.153, 8.337], [9.757, 8.275, 7.38], [2.667, 0.768, 7.797], [8.413, 10.047, 10.398], [6.785, 2.119, 11.172], [5.45, 1.942, 12.111], [6.628, 7.547, 6.534], [4.348, 5.935, 9.632], [2.382, 9.615, 11.533], [4.006, 2.189, 9.955], [7.608, 7.616, 12.281], [4.367, 3.67, 6.251], [4.801, 8.196, 11.804], [9.851, 0.063, 10.991], [0.374, 7.181, 12.418], [8.332, 4.757, 11.419], [2.207, 8.158, 10.884], [2.022, 5.938, 6.083], [6.277, 7.185, 8.101], [8.189, 8.585, 11.089], [3.202, 4.806, 6.117], [3.911, 0.792, 6.787], [8.727, 9.536, 7.298], [6.48, 2.595, 9.651], [3.847, 7.892, 7.852], [10.328, 0.242, 12.538], [3.892, 2.138, 5.829], [4.679, 3.568, 7.841], [0.535, 7.675, 8.187], [0.061, 2.708, 6.377], [7.515, 3.361, 11.963], [7.195, 4.681, 5.879], [7.486, 8.92, 6.466], [1.434, 8.998, 8.43], [0.747, 5.16, 5.367], [8.359, 7.454, 13.701], [3.81, 9.864, 6.006], [0.15, 7.098, 9.674], [7.412, 0.646, 11.07], [6.162, 8.295, 12.64], [2.976, 1.88, 12.581], [7.202, 4.192, 7.417], [10.064, 4.243, 6.028], [7.436, 6.091, 11.724], [3.628, 5.603, 11.062], [5.148, 2.332, 8.769], [7.341, 6.294, 5.818], [0.371, 0.977, 8.633], [3.976, 2.547, 11.546], [2.266, 0.162, 10.327], [2.702, 7.331, 5.494], [9.688, 4.899, 7.48], [8.979, 2.593, 8.453], [5.714, 4.137, 5.401], [2.012, 5.619, 10.943], [4.073, 4.174, 11.656], [8.372, 4.742, 9.806], [9.943, 1.676, 7.502], [4.146, 6.738, 12.13], [5.21, 1.019, 7.782], [3.879, 9.51, 12.248], [9.977, 0.85, 23.791], [4.795, 3.03, 14.863], [0.266, 1.83, 16.131], [1.228, 3.243, 21.775], [2.98, 4.661, 22.257], [1.227, 1.998, 23.363], [8.233, 7.243, 23.366], [9.14, 3.274, 17.107], [6.479, 4.662, 22.256], [8.397, 6.052, 19.672], [9.806, 9.718, 16.355], [8.817, 8.668, 17.919], [9.86, 5.895, 15.261], [6.762, 3.254, 14.684], [7.069, 9.828, 18.01], [8.239, 8.492, 21.784], [1.851, 9.813, 17.687], [1.229, 5.771, 21.976], [9.98, 9.907, 22.269], [1.231, 8.492, 21.783], [0.955, 3.812, 19.236], [1.445, 7.486, 15.894], [9.983, 8.539, 23.746], [2.979, 8.541, 23.739], [8.229, 1.996, 23.361], [2.977, 3.293, 23.732], [5.109, 5.413, 17.652], [3.408, 6.086, 18.849], [9.978, 3.292, 23.737], [4.728, 0.522, 21.973], [10.289, 9.791, 19.264], [5.434, 2.075, 18.62], [9.99, 2.452, 18.8], [1.835, 6.868, 19.635], [6.409, 0.916, 17.057], [2.969, 8.794, 16.266], [4.73, 5.775, 21.968], [10.02, 4.809, 20.198], [6.476, 3.292, 23.727], [2.978, 4.284, 19.925], [2.977, 9.909, 22.266], [9.206, 0.865, 15.164], [2.984, 6.098, 23.785], [6.569, 4.874, 20.16], [8.231, 0.519, 21.977], [1.918, 1.978, 18.763], [10.297, 1.678, 13.261], [2.674, 10.09, 14.871], [2.978, 0.852, 23.788], [9.768, 7.152, 18.694], [1.226, 0.52, 21.978], [4.726, 3.249, 21.773], [6.478, 9.91, 22.265], [8.106, 4.72, 18.129], [6.48, 6.099, 23.784], [8.534, 1.27, 17.149], [8.234, 3.243, 21.775], [8.231, 5.772, 21.973], [6.204, 4.016, 18.444], [0.414, 0.798, 17.87], [4.727, 1.998, 23.357], [4.732, 7.245, 23.363], [9.979, 6.097, 23.789], [9.98, 4.658, 22.261], [4.932, 10.223, 16.374], [1.23, 7.244, 23.368], [4.368, 7.396, 15.676], [6.481, 8.541, 23.737], [2.955, 10.155, 20.204], [4.73, 8.497, 21.781], [6.476, 0.852, 23.786], [1.679, 8.816, 19.471], [9.717, 4.664, 12.168], [0.307, 4.475, 17.404], [3.701, 1.811, 19.955], [0.201, 3.835, 13.839], [6.835, 5.228, 14.863], [10.496, 8.061, 14.305], [7.849, 7.612, 16.39], [3.979, 5.251, 15.491], [4.182, 0.842, 14.174], [6.868, 3.088, 16.706], [1.871, 4.849, 14.845], [7.052, 1.113, 14.958], [2.565, 5.488, 17.233], [7.225, 7.493, 18.995], [3.761, 8.031, 18.284], [1.012, 5.712, 16.21], [5.826, 8.03, 17.336], [9.411, 9.936, 13.631], [8.128, 6.403, 15.144], [8.88, 3.126, 15.013]]}, "structure_after_r2SCAN": {"cell_angstrom": [10.5, 10.5, 29.0], "elements": "O O O Si O O Si O O Si Si Si O O Si Si O Si O Si O Si Si Si O O Si O Si O O O Si Si O O Si O O Si O O Si O O O O O O O O O O Si O Si Si O O Si O O O O O O O O Si O O O O O O O Hf Hf Hf Hf Hf Hf O Hf O Hf O O O O Hf O Hf O O O Hf O O Hf O O O O O O Hf Hf O O O O Hf Hf O O O O O O O O O O Hf O O O O O Hf Hf Hf Hf O Hf O Hf O O O O O Hf O O Dy Dy O Dy O Dy Dy O O O O O O Al Dy O Al O", "tags": "10010000100000111011110111110010001010000100001011110011000110000111010121122221211111121222112222112211111121212121211121222121221122221212122111111111111111111111", "positions_angstrom": [[1.276, 9.924, 12.582], [1.394, 6.51, 7.466], [8.62, 4.161, 5.209], [1.116, 6.969, 11.027], [8.257, 10.079, 8.748], [5.277, 7.773, 5.68], [3.845, 8.242, 6.248], [9.301, 0.424, 6.647], [5.116, 8.324, 10.21], [4.896, 7.31, 8.959], [1.675, 0.043, 8.834], [8.517, 4.153, 8.337], [9.757, 8.275, 7.38], [2.667, 0.768, 7.797], [8.452, 10.039, 10.364], [6.807, 2.103, 11.141], [5.451, 1.891, 12.021], [6.628, 7.547, 6.534], [4.339, 5.938, 9.613], [2.425, 9.584, 11.504], [3.989, 2.212, 9.919], [7.605, 7.614, 12.152], [4.367, 3.67, 6.251], [4.83, 8.195, 11.815], [9.954, -0.036, 10.82], [0.473, 7.224, 12.433], [8.277, 4.814, 11.362], [2.274, 8.134, 10.834], [2.022, 5.938, 6.083], [6.277, 7.185, 8.101], [8.168, 8.566, 10.958], [3.202, 4.806, 6.117], [3.911, 0.792, 6.787], [8.727, 9.536, 7.298], [6.496, 2.564, 9.624], [3.847, 7.892, 7.852], [10.408, 0.293, 12.341], [3.892, 2.138, 5.829], [4.679, 3.568, 7.841], [0.535, 7.675, 8.187], [0.061, 2.708, 6.377], [7.472, 3.401, 11.936], [7.195, 4.681, 5.879], [7.486, 8.92, 6.466], [1.434, 8.998, 8.43], [0.747, 5.16, 5.367], [8.504, 7.427, 13.448], [3.81, 9.864, 6.006], [0.184, 7.086, 9.676], [7.543, 0.688, 11.089], [6.211, 8.328, 12.612], [2.961, 1.962, 12.53], [7.202, 4.192, 7.417], [10.064, 4.243, 6.028], [7.309, 6.1, 11.619], [3.66, 5.606, 11.058], [5.148, 2.332, 8.769], [7.341, 6.294, 5.818], [0.371, 0.977, 8.633], [3.986, 2.571, 11.504], [2.303, 0.151, 10.311], [2.702, 7.331, 5.494], [9.688, 4.899, 7.48], [8.979, 2.593, 8.453], [5.714, 4.137, 5.401], [2.041, 5.596, 10.972], [4.171, 4.187, 11.616], [8.301, 4.767, 9.764], [9.943, 1.676, 7.502], [4.194, 6.724, 12.139], [5.21, 1.019, 7.782], [3.908, 9.507, 12.228], [9.98, 1.104, 23.362], [4.965, 3.147, 14.628], [0.431, 2.155, 15.776], [1.231, 3.498, 21.346], [2.984, 4.915, 21.827], [1.231, 2.252, 22.934], [8.237, 7.497, 22.937], [9.38, 3.561, 16.724], [6.483, 4.916, 21.826], [8.498, 6.33, 19.318], [10.022, 10.011, 16.041], [8.981, 8.961, 17.62], [10.019, 5.741, 15.033], [6.906, 3.405, 14.328], [7.265, 10.05, 17.601], [8.242, 8.746, 21.354], [1.873, 9.846, 17.451], [1.233, 6.025, 21.546], [9.984, 10.161, 21.84], [1.235, 8.747, 21.353], [1.091, 3.988, 18.993], [1.431, 7.608, 15.658], [9.987, 8.793, 23.316], [2.982, 8.795, 23.31], [8.232, 2.25, 22.932], [2.981, 3.547, 23.302], [5.317, 5.524, 17.165], [3.734, 6.334, 18.458], [9.982, 3.546, 23.307], [4.732, 0.777, 21.543], [10.221, 10.229, 18.926], [5.607, 2.284, 18.263], [10.139, 2.678, 18.424], [2.166, 7.17, 19.191], [6.625, 1.184, 16.732], [3.018, 8.796, 16.049], [4.734, 6.029, 21.538], [10.068, 5.062, 19.787], [6.48, 3.546, 23.298], [3.075, 4.542, 19.539], [2.981, 10.163, 21.836], [9.331, 1.119, 14.84], [2.987, 6.352, 23.355], [6.609, 5.23, 19.729], [8.235, 0.773, 21.547], [2.085, 2.201, 18.356], [10.429, 1.777, 12.933], [2.74, 10.242, 14.814], [2.982, 1.107, 23.358], [10.005, 7.664, 18.765], [1.23, 0.775, 21.549], [4.73, 3.503, 21.343], [6.482, 10.164, 21.835], [8.295, 5.005, 17.75], [6.484, 6.353, 23.354], [8.726, 1.53, 16.801], [8.238, 3.497, 21.345], [8.235, 6.026, 21.543], [6.41, 4.224, 18.046], [0.579, 1.026, 17.491], [4.731, 2.252, 22.928], [4.736, 7.499, 22.933], [9.983, 6.351, 23.359], [9.984, 4.912, 21.831], [5.226, 10.454, 15.965], [1.234, 7.498, 22.938], [4.472, 7.62, 15.156], [6.485, 8.795, 23.307], [2.903, 10.344, 19.803], [4.734, 8.751, 21.351], [6.48, 1.106, 23.356], [1.445, 8.963, 19.225], [9.683, 4.775, 12.04], [0.574, 4.719, 17.177], [3.841, 1.964, 19.542], [0.417, 3.939, 13.574], [6.951, 5.384, 14.601], [10.43, 8.287, 14.238], [8.368, 7.807, 15.96], [4.199, 5.434, 15.091], [4.289, 0.94, 14.1], [7.106, 3.298, 16.366], [2.091, 4.973, 14.528], [7.228, 1.313, 14.628], [2.85, 5.801, 16.831], [7.426, 7.685, 18.374], [4.241, 8.168, 17.755], [1.252, 5.813, 15.898], [6.079, 8.314, 16.648], [9.384, 10.093, 13.396], [8.363, 6.388, 14.898], [9.011, 3.275, 14.629]]}, "notes_on_the_results": {"known_limit": "Where our DFT code holds a lanthanide's 4f shell in the core, it uses pslibrary's PAW files with an added f projector. That projector was set by agreement with VASP, so a repeat in VASP isn't wholly independent. "}, "run_times": ["melt and quench of 2 cells with the learned potential PET-MAD, 64 runs (164 atoms): 2,226 to 5,604 s each on 4 vCPUs (AMD EPYC, Intel Xeon).", "r²SCAN relaxation in our DFT code, 128 runs (164 atoms): 126 to 999 s each on 16 vCPUs (AMD EPYC, Intel Xeon).", "HSE06 single point in our DFT code, 4 runs (164 atoms): 630 to 1,630 s each on 16 vCPUs (AMD EPYC, Intel Xeon)."]}